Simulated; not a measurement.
{"formula": "ZrNb2C2", "space_group": "Immm", "property": "surface energy and work function", "of": {"face": "(0 1 1)", "termination": "Nb, with C at 0.58 Å beneath it as cut"}, "method": {"name": "r²SCAN on a slab", "program": "dft", "known_error": "In our r²SCAN tests, work functions were 0.2 eV too low on average and up to 0.7 (37 faces of 16 crystals), and five elements' mean surface energies within 21% of measurement; compounds' are untested."}, "notes": ["The surface stress is rough: in our test on one face of a metal, it went from 0.8 to 1.9 N/m with the mesh and the thickness.", "The cut breaks 22.6 Zr–Nb (3.30 Å), 11.3 Nb–C (2.19 Å) and 11.3 Nb–Nb (3.00 Å) bonds per nm², for the two new faces together.", "The slab is bare and stoichiometric. A learned potential (PET-OMat) chose its cut and starting positions, from which r²SCAN relaxed it. A reconstruction may have been missed, and no other thickness was tried."], "structure": {"cell": {"a": 3.249, "b": 4.37, "c": 9.975}, "sites": [["Zr", "2a", 0, 0, 0], ["Nb", "4i", 0, 0, 0.3136], ["C", "4j", 0.5, 0, 0.1678]], "relaxed_in": "r²SCAN", "starting_structure": "a calculated one from the Alexandria database", "slab": {"atoms": 20, "thickness_A": 16.0, "surface_cell": {"a": 3.25, "b": 5.68, "gamma": 73.4}}}, "values": {"surface_energy_J_per_m2": 2.54, "work_function_eV": 3.51, "tensile_surface_stress_averaged_over_directions_N_per_m": 2.3, "outer_atoms_move_out_from_slab_middle_A": {"Nb": -0.13}}, "ground_state": {"method": "r²SCAN", "program": "dft", "energy_above_hull_meV_per_atom": 19, "magnetic_order": "none"}, "run_times": {"this_property": ["The learned potential PET-OMat, first guess at the structure, which DFT may not use (5 atoms): 13 s on 4 vCPUs (Intel Xeon).", "The learned potential PET-OMat, screening and relaxations of candidate slabs, 3 runs (at most 112 atoms): from 25 s (1 face) to 2.1 min (14 faces) on 16 vCPUs (AMD EPYC), summing to 3.1 min.", "r²SCAN relaxation in a fixed cell, 2 runs (cell with vacuum): 96 s (30 atoms, 45 k-points, 5 steps) and 1.9 min (20 atoms, 84 k-points, 6 steps) on 4 vCPUs.", "r²SCAN relaxation in a fixed cell, 2 runs (cell with vacuum): 19 s (15 atoms, 108 k-points, 5 steps) and 24 s (30 atoms, 54 k-points, 4 steps) on 16 vCPUs (AMD EPYC).", "r²SCAN single point, 6 runs: from 33 s (5 atoms, 2,873 k-points) to 2.8 min (20 atoms, 170 k-points, cell with vacuum) on 4 vCPUs, summing to 10 min.", "r²SCAN single point, 2 runs (cell with vacuum): 20 s (15 atoms, 221 k-points) and 37 s (30 atoms, 117 k-points) on 16 vCPUs (AMD EPYC).", "Together these used 2.2 vCPU-hours.", "These runs were for 4 cuts of its faces together."]}}